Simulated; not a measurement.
{"series": "Adatoms on bare θ-TaN(0001), ending in Ta", "what_changes": "the adatom", "about": "These values are gathered from the members' own records, and the series may have further members that aren't given here. A pair of members is compared in the methods that have both. The methods disagree on it if two put it in opposite orders, each by more than any stated margin, and it's otherwise too close to tell if one is within that margin. Signs are counted likewise. A percentage is null where the mean size is within the margin. Agreement between methods doesn't show that they're right.", "quantities": [{"quantity": "barrier for hopping, in the easiest direction, in eV", "methods_and_checks": ["Plane-wave PAW in the DFT code. Sites and paths were searched on a learned potential that was corrected to each member's first method, and were converged in every semilocal one, while any hybrid's values are single points. A barrier for hopping is the highest saddle on the lowest route that was found from the adatom's lowest site to a copy of it, less that site's energy. On flat faces, mostly of metals, r²SCAN+rVV10's barriers have a median error of 26% against 87 measurements, which misses our mark of 20%. Only 9 of them weren't on metals."], "members": [{"member": "H", "note": "Its own record lists a doubt.", "rev-vdW-DF2": 0.35, "r²SCAN+rVV10": 0.338, "RPBE": 0.339}, {"member": "B", "note": "Its own record lists a doubt.", "rev-vdW-DF2": 0.63, "r²SCAN+rVV10": 0.779, "RPBE": 0.663}, {"member": "C", "note": "Its own record lists a doubt.", "rev-vdW-DF2": 0.57, "r²SCAN+rVV10": 0.471, "RPBE": 0.548}, {"member": "N", "note": "Its own record lists a doubt.", "rev-vdW-DF2": 0.62, "r²SCAN+rVV10": 0.468, "RPBE": 0.554}, {"member": "O", "note": "Its own record lists a doubt.", "rev-vdW-DF2": 0.946, "r²SCAN+rVV10": 0.794, "RPBE": 0.85}, {"member": "F", "note": "Its own record lists a doubt.", "rev-vdW-DF2": 0.447, "r²SCAN+rVV10": 0.606, "RPBE": 0.383}, {"member": "Na", "note": "Its own record lists a doubt.", "rev-vdW-DF2": 0.026, "r²SCAN+rVV10": 0.024, "RPBE": 0.023}, {"member": "Mg", "note": "Its own record lists a doubt.", "rev-vdW-DF2": 0.135, "r²SCAN+rVV10": 0.152, "RPBE": 0.128}, {"member": "Al", "note": "Its own record lists a doubt.", "rev-vdW-DF2": 0.173, "r²SCAN+rVV10": 0.224, "RPBE": 0.173}, {"member": "Si", "note": "Its own record lists a doubt.", "rev-vdW-DF2": 0.421, "r²SCAN+rVV10": 0.316, "RPBE": 0.388}, {"member": "P", "note": "Its own record lists a doubt.", "rev-vdW-DF2": 0.739, "r²SCAN+rVV10": 0.639, "RPBE": 0.678}, {"member": "S", "note": "Its own record lists a doubt.", "rev-vdW-DF2": 0.731, "r²SCAN+rVV10": 0.705, "RPBE": 0.656}, {"member": "Cl", "note": "Its own record lists a doubt.", "rev-vdW-DF2": 0.42, "r²SCAN+rVV10": 0.5, "RPBE": 0.342}, {"member": "Ti", "note": "Its own record lists a doubt.", "rev-vdW-DF2": 0.192, "r²SCAN+rVV10": 0.201, "RPBE": 0.19}, {"member": "V", "note": "Its own record lists a doubt.", "rev-vdW-DF2": 0.125, "r²SCAN+rVV10": 0.139, "RPBE": 0.124}, {"member": "Cr", "note": "Its own record lists a doubt.", "rev-vdW-DF2": 0.119, "r²SCAN+rVV10": 0.097, "RPBE": 0.102}, {"member": "Mn", "note": "Its own record lists a doubt.", "rev-vdW-DF2": 0.041, "r²SCAN+rVV10": 0.124, "RPBE": 0.056}, {"member": "Co", "note": "Its own record lists a doubt.", "rev-vdW-DF2": 0.338, "r²SCAN+rVV10": 0.197, "RPBE": 0.248}, {"member": "Ni", "note": "Its own record lists a doubt.", "rev-vdW-DF2": 0.354, "r²SCAN+rVV10": 0.274, "RPBE": 0.308}, {"member": "Cu", "note": "Its own record lists a doubt.", "rev-vdW-DF2": 0.174, "r²SCAN+rVV10": 0.181, "RPBE": 0.148}, {"member": "Zn", "note": "Its own record lists a doubt.", "rev-vdW-DF2": 0.227, "r²SCAN+rVV10": 0.259, "RPBE": 0.207}, {"member": "Ga", "note": "Its own record lists a doubt.", "rev-vdW-DF2": 0.201, "r²SCAN+rVV10": 0.275, "RPBE": 0.189}, {"member": "Ge", "note": "Its own record lists a doubt.", "rev-vdW-DF2": 0.349, "r²SCAN+rVV10": 0.296, "RPBE": 0.316}, {"member": "Y", "note": "Its own record lists a doubt.", "rev-vdW-DF2": 0.103, "r²SCAN+rVV10": 0.122, "RPBE": 0.105}, {"member": "Zr", "note": "Its own record lists a doubt.", "rev-vdW-DF2": 0.197, "r²SCAN+rVV10": 0.224, "RPBE": 0.203}, {"member": "Nb", "note": "Its own record lists a doubt.", "rev-vdW-DF2": 0.142, "r²SCAN+rVV10": 0.165, "RPBE": 0.124}, {"member": "Mo", "note": "Its own record lists a doubt.", "rev-vdW-DF2": 0.281, "r²SCAN+rVV10": 0.305, "RPBE": 0.277}, {"member": "Ru", "note": "Its own record lists a doubt.", "rev-vdW-DF2": 0.423, "r²SCAN+rVV10": 0.378, "RPBE": 0.394}, {"member": "Rh", "note": "Its own record lists a doubt.", "rev-vdW-DF2": 0.465, "r²SCAN+rVV10": 0.45, "RPBE": 0.426}, {"member": "Pd", "note": "Its own record lists a doubt.", "rev-vdW-DF2": 0.4, "r²SCAN+rVV10": 0.395, "RPBE": 0.346}, {"member": "Ag", "note": "Its own record lists a doubt.", "rev-vdW-DF2": 0.148, "r²SCAN+rVV10": 0.152, "RPBE": 0.115}, {"member": "In", "note": "Its own record lists a doubt.", "rev-vdW-DF2": 0.08, "r²SCAN+rVV10": 0.11, "RPBE": 0.067}, {"member": "Sn", "note": "Its own record lists a doubt.", "rev-vdW-DF2": 0.18, "r²SCAN+rVV10": 0.187, "RPBE": 0.154}, {"member": "Sb", "note": "Its own record lists a doubt.", "rev-vdW-DF2": 0.519, "r²SCAN+rVV10": 0.47, "RPBE": 0.465}, {"member": "Hf", "note": "Its own record lists a doubt.", "rev-vdW-DF2": 0.217, "r²SCAN+rVV10": 0.283, "RPBE": 0.225}, {"member": "Ta", "note": "Its own record lists a doubt.", "rev-vdW-DF2": 0.198, "r²SCAN+rVV10": 0.227, "RPBE": 0.186}, {"member": "W", "note": "Its own record lists a doubt.", "rev-vdW-DF2": 0.333, "r²SCAN+rVV10": 0.381, "RPBE": 0.332}, {"member": "Re", "note": "Its own record lists a doubt.", "rev-vdW-DF2": 0.381, "r²SCAN+rVV10": 0.333, "RPBE": 0.352}, {"member": "Os", "note": "Its own record lists a doubt.", "rev-vdW-DF2": 0.512, "r²SCAN+rVV10": 0.469, "RPBE": 0.488}, {"member": "Pt", "note": "Its own record lists a doubt.", "rev-vdW-DF2": 0.552, "r²SCAN+rVV10": 0.545, "RPBE": 0.5}, {"member": "Au", "note": "Its own record lists a doubt.", "rev-vdW-DF2": 0.289, "r²SCAN+rVV10": 0.317, "RPBE": 0.241}, {"member": "Bi", "note": "Its own record lists a doubt.", "rev-vdW-DF2": 0.453, "r²SCAN+rVV10": 0.405, "RPBE": 0.401}], "agreement": {"margin": 0.02, "all methods": {"on_each_member's_sign": {"agree": 42, "disagree": 0}, "on_each_pair's_order": {"agree": 726, "disagree": 36, "too_close_to_tell": 99}}, "r²SCAN+rVV10 against rev-vdW-DF2": {"on_each_member's_sign": {"agree": 42, "disagree": 0}, "on_each_pair's_order": {"agree": 743, "disagree": 31, "too_close_to_tell": 87}, "mean_difference": -0.00533, "mean_absolute_difference_as_percent_of_the_mean_size": 15.4, "mean_absolute_difference_in_changes_between_members_as_percent_of_their_mean_size": 33.1}, "RPBE against rev-vdW-DF2": {"on_each_member's_sign": {"agree": 42, "disagree": 0}, "on_each_pair's_order": {"agree": 781, "disagree": 2, "too_close_to_tell": 78}, "mean_difference": -0.0283, "mean_absolute_difference_as_percent_of_the_mean_size": 9.3, "mean_absolute_difference_in_changes_between_members_as_percent_of_their_mean_size": 14.2}}}, {"quantity": "adsorption energy, in eV", "methods_and_checks": ["Plane-wave PAW in the DFT code. Sites and paths were searched on a learned potential that was corrected to each member's first method, and were converged in every semilocal one, while any hybrid's values are single points. An adsorption energy is from the clean slab and the free atom, and is negative where the atom binds. Against 26 measured adsorption energies of metal atoms, nearly all on metals, r²SCAN+rVV10's median error is 26% (0.53 eV; always guessing the measured median gives 15%), and it binds too strongly in 21. That misses our mark of 10%."], "members": [{"member": "H", "note": "Its own record lists a doubt.", "rev-vdW-DF2": -3.746, "r²SCAN+rVV10": -3.803, "RPBE": -3.48}, {"member": "B", "note": "Its own record lists a doubt.", "rev-vdW-DF2": -5.957, "r²SCAN+rVV10": -6.323, "RPBE": -5.684}, {"member": "C", "note": "Its own record lists a doubt.", "rev-vdW-DF2": -8.022, "r²SCAN+rVV10": -8.0, "RPBE": -7.598}, {"member": "N", "note": "Its own record lists a doubt.", "rev-vdW-DF2": -7.919, "r²SCAN+rVV10": -7.728, "RPBE": -7.385}, {"member": "O", "note": "Its own record lists a doubt.", "rev-vdW-DF2": -8.638, "r²SCAN+rVV10": -8.57, "RPBE": -7.914}, {"member": "F", "note": "Its own record lists a doubt.", "rev-vdW-DF2": -6.066, "r²SCAN+rVV10": -6.107, "RPBE": -5.44}, {"member": "Na", "note": "Its own record lists a doubt.", "rev-vdW-DF2": -2.286, "r²SCAN+rVV10": -2.586, "RPBE": -2.144}, {"member": "Mg", "note": "Its own record lists a doubt.", "rev-vdW-DF2": -2.121, "r²SCAN+rVV10": -2.64, "RPBE": -1.935}, {"member": "Al", "note": "Its own record lists a doubt.", "rev-vdW-DF2": -3.728, "r²SCAN+rVV10": -4.177, "RPBE": -3.454}, {"member": "Si", "note": "Its own record lists a doubt.", "rev-vdW-DF2": -5.42, "r²SCAN+rVV10": -5.656, "RPBE": -5.022}, {"member": "P", "note": "Its own record lists a doubt.", "rev-vdW-DF2": -6.158, "r²SCAN+rVV10": -6.235, "RPBE": -5.621}, {"member": "S", "note": "Its own record lists a doubt.", "rev-vdW-DF2": -7.057, "r²SCAN+rVV10": -7.207, "RPBE": -6.432}, {"member": "Cl", "note": "Its own record lists a doubt.", "rev-vdW-DF2": -5.072, "r²SCAN+rVV10": -5.283, "RPBE": -4.442}, {"member": "Ti", "note": "Its own record lists a doubt.", "rev-vdW-DF2": -5.295, "r²SCAN+rVV10": -5.23, "RPBE": -4.862}, {"member": "V", "note": "Its own record lists a doubt.", "rev-vdW-DF2": -4.893, "r²SCAN+rVV10": -4.814, "RPBE": -4.442}, {"member": "Cr", "note": "Its own record lists a doubt.", "rev-vdW-DF2": -3.44, "r²SCAN+rVV10": -3.493, "RPBE": -3.042}, {"member": "Mn", "note": "Its own record lists a doubt.", "rev-vdW-DF2": -3.366, "r²SCAN+rVV10": -3.607, "RPBE": -3.038}, {"member": "Co", "note": "Its own record lists a doubt.", "rev-vdW-DF2": -5.165, "r²SCAN+rVV10": -4.79, "RPBE": -4.43}, {"member": "Ni", "note": "Its own record lists a doubt.", "rev-vdW-DF2": -5.218, "r²SCAN+rVV10": -4.964, "RPBE": -4.559}, {"member": "Cu", "note": "Its own record lists a doubt.", "rev-vdW-DF2": -3.752, "r²SCAN+rVV10": -4.173, "RPBE": -3.299}, {"member": "Zn", "note": "Its own record lists a doubt.", "rev-vdW-DF2": -1.71, "r²SCAN+rVV10": -2.265, "RPBE": -1.399}, {"member": "Ga", "note": "Its own record lists a doubt.", "rev-vdW-DF2": -3.389, "r²SCAN+rVV10": -3.85, "RPBE": -3.003}, {"member": "Ge", "note": "Its own record lists a doubt.", "rev-vdW-DF2": -4.977, "r²SCAN+rVV10": -5.225, "RPBE": -4.468}, {"member": "Y", "note": "Its own record lists a doubt.", "rev-vdW-DF2": -5.201, "r²SCAN+rVV10": -5.501, "RPBE": -4.768}, {"member": "Zr", "note": "Its own record lists a doubt.", "rev-vdW-DF2": -6.253, "r²SCAN+rVV10": -6.283, "RPBE": -5.698}, {"member": "Nb", "note": "Its own record lists a doubt.", "rev-vdW-DF2": -6.338, "r²SCAN+rVV10": -6.136, "RPBE": -5.602}, {"member": "Mo", "note": "Its own record lists a doubt.", "rev-vdW-DF2": -5.676, "r²SCAN+rVV10": -4.982, "RPBE": -4.762}, {"member": "Ru", "note": "Its own record lists a doubt.", "rev-vdW-DF2": -7.454, "r²SCAN+rVV10": -6.984, "RPBE": -6.527}, {"member": "Rh", "note": "Its own record lists a doubt.", "rev-vdW-DF2": -7.093, "r²SCAN+rVV10": -6.75, "RPBE": -6.204}, {"member": "Pd", "note": "Its own record lists a doubt.", "rev-vdW-DF2": -5.08, "r²SCAN+rVV10": -5.385, "RPBE": -4.337}, {"member": "Ag", "note": "Its own record lists a doubt.", "rev-vdW-DF2": -3.148, "r²SCAN+rVV10": -3.477, "RPBE": -2.589}, {"member": "In", "note": "Its own record lists a doubt.", "rev-vdW-DF2": -3.081, "r²SCAN+rVV10": -3.477, "RPBE": -2.649}, {"member": "Sn", "note": "Its own record lists a doubt.", "rev-vdW-DF2": -4.514, "r²SCAN+rVV10": -4.743, "RPBE": -3.969}, {"member": "Sb", "note": "Its own record lists a doubt.", "rev-vdW-DF2": -5.068, "r²SCAN+rVV10": -5.103, "RPBE": -4.388}, {"member": "Hf", "note": "Its own record lists a doubt.", "rev-vdW-DF2": -6.01, "r²SCAN+rVV10": -6.417, "RPBE": -5.5}, {"member": "Ta", "note": "Its own record lists a doubt.", "rev-vdW-DF2": -6.812, "r²SCAN+rVV10": -7.048, "RPBE": -6.182}, {"member": "W", "note": "Its own record lists a doubt.", "rev-vdW-DF2": -6.954, "r²SCAN+rVV10": -6.482, "RPBE": -5.991}, {"member": "Re", "note": "Its own record lists a doubt.", "rev-vdW-DF2": -7.132, "r²SCAN+rVV10": -6.946, "RPBE": -6.248}, {"member": "Os", "note": "Its own record lists a doubt.", "rev-vdW-DF2": -8.538, "r²SCAN+rVV10": -8.321, "RPBE": -7.63}, {"member": "Pt", "note": "Its own record lists a doubt.", "rev-vdW-DF2": -7.364, "r²SCAN+rVV10": -7.507, "RPBE": -6.492}, {"member": "Au", "note": "Its own record lists a doubt.", "rev-vdW-DF2": -4.333, "r²SCAN+rVV10": -4.724, "RPBE": -3.62}, {"member": "Bi", "note": "Its own record lists a doubt.", "rev-vdW-DF2": -4.762, "r²SCAN+rVV10": -4.677, "RPBE": -4.058}], "agreement": {"margin": 0.02, "all methods": {"on_each_member's_sign": {"agree": 42, "disagree": 0}, "on_each_pair's_order": {"agree": 797, "disagree": 56, "too_close_to_tell": 8}}, "r²SCAN+rVV10 against rev-vdW-DF2": {"on_each_member's_sign": {"agree": 42, "disagree": 0}, "on_each_pair's_order": {"agree": 804, "disagree": 44, "too_close_to_tell": 13}, "mean_difference": -0.0825, "mean_absolute_difference_as_percent_of_the_mean_size": 4.9, "mean_absolute_difference_in_changes_between_members_as_percent_of_their_mean_size": 16.9}, "RPBE against rev-vdW-DF2": {"on_each_member's_sign": {"agree": 42, "disagree": 0}, "on_each_pair's_order": {"agree": 828, "disagree": 20, "too_close_to_tell": 13}, "mean_difference": 0.569, "mean_absolute_difference_as_percent_of_the_mean_size": 10.7, "mean_absolute_difference_in_changes_between_members_as_percent_of_their_mean_size": 12.4}}}]}